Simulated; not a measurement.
{"formula": "GaAl2Te3", "space_group": "C2/m", "property": "Bader charges", "method": {"name": "r²SCAN+rVV10, with Bader's analysis of the density", "program": "our DFT code", "known_error": "In our tests on over 100 crystals, our DFT code's and VASP's mean charges of an element differed by 0.01 e in the median, and by about 0.3 e at most, in perchlorates, where our DFT code's match a calculation with all the electrons."}, "notes": ["Sites are numbered by element in the order of the structure's list, and are given only where an element's atoms differ by 0.05 e or more.", "A Bader charge is not an oxidation state: in a salt it's usually smaller, and in an alloy it also counts how the atoms share the space.", "Our own script averages the atoms' charges, and gives any maximum of the density on a bond between two like atoms of a non-metal or metalloid to those atoms.", "The values leave out spin–orbit coupling.", "The remaining notes are on the crystal's structure and ground state.", "The gap in r²SCAN+rVV10 is typically 20 to 30% too narrow, by our tests."], "caution": "Some of these results are doubtful; see the notes after them.", "values": {"mean_charges_e": {"Ga": 0.02, "Al": null, "Te": -1.07}, "charges_of_unlike_sites_e": {"Te1": -1.08, "Te2": -0.81, "Te3": -1.33}, "mean_basin_volumes_Å3": {"Ga": 22.8, "Al": 10.4, "Te": 46.7}, "electrons_outside_the_atoms_per_formula_unit": null}, "structure": {"cell": {"a": 17.849, "b": 4.083, "c": 10.626, "beta": 105.17}, "sites": [["Ga", "4i", 0.2403, 0, 0.3103], ["Al", "4i", 0.1356, 0, 0.4232], ["Al", "4i", 0.4342, 0, 0.9159], ["Te", "4i", 0.1576, 0, 0.0587], ["Te", "4i", 0.1606, 0, 0.6785], ["Te", "4i", 0.4577, 0, 0.6734]], "relaxed_in": "r²SCAN+rVV10", "starting_structure": "a calculated one from the Open Quantum Materials Database"}, "ground_state": {"method": "r²SCAN+rVV10", "program": "our DFT code", "energy_above_hull_meV_per_atom": 0, "magnetic_order": "none"}, "notes_on_the_results": {"notes": ["The density has maxima away from the nuclei, whose 0.36 electrons per formula unit belong to no atom.", "Some are so faint that a small change of the density could remove them. Al has +1.78 e with them and about +1.60 without, so its charge is not settled."]}, "run_times": {"this_property": ["Our DFT code, r²SCAN+rVV10 single point with Bader charges (12 atoms, 120 k-points): 14 s on 16 vCPUs (AMD EPYC)."]}}